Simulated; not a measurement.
{"formula": "SrSn2F6", "space_group": "C2/c", "property": "Mössbauer parameters", "of": {"nucleus": "119Sn"}, "method": {"name": "r²SCAN", "program": "dft", "known_error": "In our tests its isomer shifts missed 27 measured ones by 0.12 mm/s on average, and its splittings were typically a quarter off, and too large for tin(II)."}, "notes": ["The parameters are for atoms at rest. Velocities are for the γ ray of 23.87 keV. The splitting has the sign of eQVzz, for the excited level's tabulated quadrupole moment Q of −132 mb (Stone, IAEA, INDC(NDS)-0833, 2021).", "The isomer shift is against CaSnO₃ or SnO₂, from the density at the nucleus by a straight line that is fitted to the measured shifts of 27 sites. How well it ranks similar crystals hasn't been tested.", "Spin–orbit coupling is left out, which can move the gradients at and beside Sn. In our tests it moved some heavy elements' by next to nothing, and Bi's in Bi₂Se₃ by over half.", "The remaining notes are on the crystal's structure and ground state.", "The gap of a halide in r²SCAN is typically 25 to 35% too narrow, by our tests."], "caution": "The crystal's structure or ground state is in some doubt; see the notes after the results.", "values": {"sites": {"Sn": {"isomer_shift_mm_per_s": 3.26, "quadrupole_splitting_mm_per_s": 1.83, "Vzz_1e21_V_per_m2": -21.7, "asymmetry": 0.35, "Vzz_axis": "at 41° to its shortest bond (to F)"}}}, "structure": {"cell": {"a": 9.758, "b": 11.826, "c": 5.531, "beta": 106.26}, "sites": [["Sr", "4e", 0, 0.131, 0.25], ["Sn", "8f", 0.1793, 0.3903, 0.074], ["F", "8f", 0.1343, 0.1992, 0.9556], ["F", "8f", 0.142, 0.3145, 0.3831], ["F", "8f", 0.1463, 0.0321, 0.6404]], "relaxed_in": "r²SCAN", "starting_structure": "a calculated one from the Alexandria database"}, "ground_state": {"method": "r²SCAN", "program": "dft", "energy_above_hull_meV_per_atom": 38, "magnetic_order": "none"}, "notes_on_the_results": {"notes": ["By Löwdin's projections, Sn's valence shell holds 1.67 s and 1.19 p electrons, of which the p orbital along the axis of Vzz holds 0.55 electrons, and the two across it 0.32 each on average. These counts move charge from anions to cations, so they compare only between sites with like neighbours, and to about 0.03 electron. In our tests such counts followed large changes of a gradient, but not always those of about 10%. In a few test crystals an s electron was worth about +3.6 mm/s of shift, and a p electron −0.4.", "The remaining notes are on the crystal's structure and ground state.", "The crystal lies 38 meV per atom above another structure of this formula, one built by analogy in space group P-1."]}, "run_times": {"this_property": ["r²SCAN single point with electric field gradients (18 atoms, 144 k-points): 12 s on 16 vCPUs (AMD EPYC).", "r²SCAN single point (18 atoms, 144 k-points): 15 s on 16 vCPUs (AMD EPYC).", "Together these used 7.2 vCPU-minutes."]}}